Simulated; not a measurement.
{"formula": "Ta4Ni5Sn5", "space_group": "I-4", "property": "Bader charges", "method": {"name": "r²SCAN, with Bader's analysis of the density", "program": "our DFT code", "known_error": "In our tests on over 100 crystals, our DFT code's and VASP's mean charges of an element differed by 0.01 e in the median, and by about 0.3 e at most, in perchlorates, where our DFT code's match a calculation with all the electrons."}, "notes": ["Sites are numbered by element in the order of the structure's list, and are given only where an element's atoms differ by 0.05 e or more.", "A Bader charge is not an oxidation state: in a salt it's usually smaller, and in an alloy it also counts how the atoms share the space.", "Our own script averages the atoms' charges, and gives any maximum of the density on a bond between two like atoms of a non-metal or metalloid to those atoms.", "The values leave out spin–orbit coupling.", "The remaining notes are on the crystal's structure and ground state.", "In an intermetallic compound, boride, carbide or silicide of a transition metal, the gap in r²SCAN can be too wide as well as too narrow."], "values": {"mean_charges_e": {"Ta": 1.24, "Ni": -1.02, "Sn": 0.03}, "charges_of_unlike_sites_e": {"Ni1": -1.14, "Ni2": -0.99}, "mean_basin_volumes_Å3": {"Ta": 16.0, "Ni": 16.4, "Sn": 22.7}}, "structure": {"cell": {"a": 9.344, "c": 5.94}, "sites": [["Ta", "8g", 0.0981, 0.1995, 0.2542], ["Ni", "2a", 0, 0, 0], ["Ni", "8g", 0.1078, 0.7136, 0.4771], ["Sn", "2c", 0, 0.5, 0.25], ["Sn", "8g", 0.0898, 0.2192, 0.7566]], "relaxed_in": "r²SCAN", "starting_structure": "a calculated one from the Open Quantum Materials Database"}, "ground_state": {"method": "r²SCAN", "program": "our DFT code", "energy_above_hull_meV_per_atom": 0, "magnetic_order": "none"}, "run_times": {"this_property": ["Our DFT code, r²SCAN single point with Bader charges (14 atoms, 160 k-points): 94 s on 4 vCPUs (AMD EPYC)."]}}